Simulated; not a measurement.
{"formula": "SrRh6Si4", "space_group": "P-6m2", "property": "optical response and colour of a metal", "method": {"name": "r²SCAN", "program": "dft", "known_error": "In our tests on 21 metals, its reflectance near 633 nm missed the measured one by 4 percentage points in the median, but by 19 to 28 in copper, TiN and AuAl₂, and in an earlier test by 38 in VN."}, "notes": ["The spectrum is that of independent particles, without local fields or spin–orbit coupling. The free electrons' damping isn't calculated, but taken as 0.1 eV. The transitions between bands are smeared by 0.1 eV, and their lifetimes, which would smooth peaks and dips, are left out.", "A reflectance is a flat surface's at normal incidence, and the colour is that of its mirror reflection in daylight. They and ε are means over polarisations. The film is free-standing and has that mean ε, and the sunlight is AM1.5G. The sphere is far smaller than the wavelength, and a value for a range is a mean over photon energy.", "The lowest plasmon is taken as the first energy at which ε₁ rises through zero with an ε₂ under 2, or under 5 if that zero is sharp. The strongest peak of energy loss can lie far higher. Over 8 eV ε₁ often grazes zero, so the plasmon can be many eV wide, and another zero could have counted. Its energy hasn't been tested against measurement."], "values": {"unscreened_plasma_energy_of_free_electrons_eV": 3.32, "least_unscreened_plasma_energy_over_polarisations_eV": 3.26, "polarisation_of_plasmon_and_onset": "none, as they are those of the mean ε", "lowest_plasmon_eV": 18.41, "interband_onset_eV": null, "reflectance_percent": {"450 nm": 48, "550 nm": 55, "633 nm": 54, "650 nm": 54}, "permittivity_at_633_nm": {"ε1": 4.1, "ε2": 23}, "interband_ε2": {"0.5 eV": 30, "0.75 eV": 33, "1 eV": 35, "1.25 eV": 27, "1.5 eV": 25, "2 eV": 23, "3 eV": 13, "5 eV": 7.9}, "colour_CIELAB": {"L*": 79, "a*": -2, "b*": 5, "C*": 6}, "sunlight_absorbed_by_an_opaque_piece_percent": 45, "daylight_through_a_10_nm_film_percent": 21, "width_of_hyperbolic_range_eV": 0.0, "absorption_of_a_small_sphere_in_water_um2_per_um3": {"400 to 700 nm": 15, "700 to 1350 nm": 4.4}, "mean_interband_ε2_from_800_to_2500_nm": 30}, "structure": {"cell": {"a": 7.023, "c": 3.787}, "sites": [["Sr", "1a", 0, 0, 0], ["Rh", "3j", 0.5333, 0.4667, 0], ["Rh", "3k", 0.201, 0.799, 0.5], ["Si", "1c", "1/3", "2/3", 0], ["Si", "3k", 0.7961, 0.2039, 0.5]], "relaxed_in": "r²SCAN", "starting_structure": "a calculated one from the Open Quantum Materials Database"}, "ground_state": {"method": "r²SCAN", "program": "dft", "energy_above_hull_meV_per_atom": 0, "magnetic_order": "none"}, "notes_on_the_results": {"notes": ["The free electrons' plasma energy is 3.32 eV (3.3 across c and 3.4 along c). The mean ε₁ first rises through zero at 0.52 eV, but with an ε₂ of 37 that is too damped to count as a plasmon. The lowest zero that is sharp, or has little loss, is the plasmon at 18.41 eV.", "Up to 8 eV, the mean ε₂ of the transitions between bands has a local peak of 37 at 0.9 eV. It is already over 1 at 0.3 eV, the lowest energy that is looked at, so no onset is given. A clear window, in which it stays under 1 just above the plasmon, is looked for only where the plasmon lies under 5 eV.", "The absorption of a small sphere of it in water has no strong, clear peak between 0.5 and 5 eV, but rises to 53 μm² per μm³ by 5 eV. The sphere's plasmon needs ε₁ near −3.5 and a small ε₂.", "From 4.87 eV to 6.56 eV, ε₁ is negative for one polarisation and positive for another, and that is the widest of several such stretches. But to count as hyperbolic it has to be larger in size than ε₂ in both, and no such range is 0.05 eV wide. Within that stretch it comes nearest at 5.92 eV, where ε is 1.6 + 6.1i across c and −1.5 + 5.7i along c."]}, "run_times": {"this_property": ["r²SCAN single point with independent-particle optics (11 atoms, 432 k-points, 151 bands, k·p interpolation between the k-points): 94 s on 4 vCPUs (AMD EPYC)."]}}